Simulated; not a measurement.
{"formula": "Cu2Zn3(AsO4)4", "space_group": "P1", "property": "spin–orbit splittings at the band edges", "method": {"name": "r²SCAN with spin–orbit coupling", "program": "dft", "known_error": "In our tests on 11 semiconductors with no atom heavier than tellurium, r²SCAN's split-off energies were typically 5% under the measured ones (in Carrier and Wei, arXiv:cond-mat/0403409), while its gaps are usually too narrow, and its spin splittings have had only one test against measurement (Sakano et al., arXiv:1205.3005)."}, "notes": ["The bands, and so the gap, were made self-consistent with spin–orbit coupling, with no atom moved.", "Coordinates of k are in the reciprocal axes of the conventional cell.", "The remaining notes are on the crystal's structure and ground state.", "The gap of an oxide of Zn, Cd, In or tetravalent Sn in r²SCAN is often half the real one."], "structure": {"cell": {"a": 5.305, "b": 6.887, "c": 9.246, "alpha": 81.32, "beta": 79.68, "gamma": 69.6}, "sites": [["Cu", "1a", 0, 0, 0], ["Cu", "1a", 0.4807, 0.0022, 0.4871], ["Zn", "1a", 0.1139, 0.6868, 0.6529], ["Zn", "1a", 0.3837, 0.312, 0.8619], ["Zn", "1a", 0.8445, 0.3523, 0.3469], ["As", "1a", 0.0269, 0.7853, 0.3188], ["As", "1a", 0.4658, 0.2244, 0.177], ["As", "1a", 0.5567, 0.7787, 0.8082], ["As", "1a", 0.9759, 0.2283, 0.676], ["O", "1a", 0.1742, 0.9923, 0.6145], ["O", "1a", 0.1858, 0.8635, 0.1523], ["O", "1a", 0.1822, 0.362, 0.6911], ["O", "1a", 0.251, 0.692, 0.4397], ["O", "1a", 0.228, 0.3299, 0.0648], ["O", "1a", 0.2771, 0.1634, 0.3411], ["O", "1a", 0.3294, 0.9954, 0.885], ["O", "1a", 0.3991, 0.6096, 0.7958], ["O", "1a", 0.6256, 0.3865, 0.1941], ["O", "1a", 0.6848, 0.8581, 0.6299], ["O", "1a", 0.6809, -0.0019, 0.1037], ["O", "1a", 0.7478, 0.3511, 0.564], ["O", "1a", 0.7911, 0.0224, 0.3759], ["O", "1a", 0.8045, 0.1705, 0.8451], ["O", "1a", 0.855, 0.6322, 0.3067], ["O", "1a", 0.859, 0.6894, 0.8646]], "relaxed_in": "r²SCAN", "starting_structure": "a calculated one from the Alexandria database"}, "values": {"r²SCAN_gap_without_the_coupling_eV": 0.89, "r²SCAN_gap_with_the_coupling_eV": 0.89, "valence_top_at": "near k = (−0.21, 0.29, 0.25)", "conduction_bottom_at": "near k = (0.48, 0.27, −0.02)", "valence_spin_splitting_meV": 7, "conduction_spin_splitting_meV": 1}, "ground_state": {"method": "r²SCAN", "program": "dft", "energy_above_hull_meV_per_atom": 90, "magnetic_order": "none"}, "notes_on_the_results": {"notes": ["Without the coupling, neither edge is a threefold level that lies clear of the other bands, so no split-off energy is given.", "Spins at the valence edge: the band's two branches lie 6.6 meV apart. The edge is a valley away from the k-points at which time reversal makes them meet, so it has no linear coefficient.", "Spins at the conduction edge: the band's two branches lie within 1 meV of each other. The edge is a valley away from the k-points at which time reversal makes them meet, so it has no linear coefficient."]}, "run_times": {"this_property": ["r²SCAN+SOC single point with band energies (25 atoms, 60 k-points, with a search for the band edges over many further k-points): 2.1 min on 16 vCPUs (AMD EPYC)."]}}